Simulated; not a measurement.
{"property": "formation energy and charge levels of a defect in a 2D semiconductor or insulator", "host": "monolayer MoS₂ (2H)", "formula": "MoS2", "defect": "Zr on a site of Mo beside an adatom of H", "symbol": "Zr_Mo–H_ad", "series": ["Atoms on a site of Mo, beside an adatom of H, in monolayer MoS₂, with what is put in changing", "Monolayers with Zr on the site of a cation beside H as an adatom, with the host changing"], "method": "Plane-wave PAW DFT in our DFT code, on a free-standing monolayer that repeats only in its plane, with no symmetry and no vibrations. r²SCAN+rVV10 made 108 rough relaxations in a cell of 48 sites at one k-point, from different sites, remade bonds, random moves and net spins, and from the lowest neutral shapes among 120 relaxations in the learned potential PET-MAD and in another. r²SCAN+rVV10 relaxed the lowest few at each charge in the main cell of 108 sites at Γ, and HSE06, which has no dispersion here, relaxed the lowest few of those, and each charge's shape at the next. r²SCAN+rVV10 also tried HSE06's lowest. rev-vdW-DF2 relaxed only r²SCAN+rVV10's lowest, or failing that HSE06's. Each of these three functionals has its own lattice, which is held. Forces were brought under 0.025 eV/Å. The charges from −2 to +2 were tried. The screened hybrid is a single point on HSE06's structure. It is r²SCAN with a share of exact exchange that follows the sheet's calculated screening, from 6% at short range to 100% at long range. Spin–orbit coupling is only in the values that name it, which are single points with any moment along the normal. Each listed charge's lowest state in the main cell was tested by our DFT code's search for lower electronic states. A charged cell is corrected to a lone defect by our own form of the dielectric-slab correction (after Komsa and others, Phys. Rev. X 4, 031044), with r²SCAN+rVV10's static polarisabilities and the far atoms' potentials.", "lab_check_and_known_error": "This kind missed its lab check for levels, sites and ionisation energies, and passed it for the type of doping. The levels were measured by tunnelling in Mo and W dichalcogenides on substrates, while these sheets are free, and are themselves uncertain by 0.1 to 0.35 eV. With spin–orbit shifts added, HSE06's one-electron levels missed 21 measured depths by 0.30 eV on average (14% of the gap, against a mark of 10%), mostly by being shallower, and ordered 87% of clearly different pairs rightly. Its charge transition levels missed 12 by 0.29 eV (15%), the screened hybrid's by 0.27 (14%), and both ordered only 55% rightly. HSE06 had the measured type of doping in 24 of 26 cases, and the site, shape or spin in 10 of 14, some of them measured on thicker crystals, and two hosts' ionisation energies missed by 3% on average. Before doubtful measurements were set aside those were 25 of 29, 10 of 15 and, for three hosts, 6%. No formation energy was checked against a measurement. In r²SCAN+rVV10, and mostly in Mo and W dichalcogenides, a cell about twice as large moved formation energies and levels by 0.02 eV on average (under 1% of the mean energy or gap), though a shallow carrier's can move by 0.2. In that functional VASP repeated 49 formation energies to 0.02 eV on average (0.7% of their mean size), and 99 levels to under 0.01 eV (0.3% of the gap). In 59 cases from across this kind, a search with three times the starts found an HSE06 state that was over 0.1 eV lower (4% of a typical gap) at 10 of 195 charges, by up to 0.85 eV, though at none in a Mo or W dichalcogenide.", "definitions": "A defect counts as named while its guests stay near their sites and no other atom leaves its own by most of a bond. Other defects of the same atoms, such as swaps, weren't searched in full. Charge transition levels are thermodynamic, between the lowest shapes and spins found at each charge, and include the weakly screened energy of charging a sheet in vacuum. Of the band gaps, only the screened hybrid's and G₀W₀'s have that energy too, so a level just beyond another method's edge (a negative depth) can be inside a free sheet's gap. The screened hybrid's depths can be a few tenths of an eV too large, as its gap is mostly wider than G₀W₀'s and lacks spin–orbit coupling. A substrate or a dielectric would narrow the gap, and make donors and acceptors shallower. A carrier spreads over the cell if its mean weight on the outer half of the atoms is over 60% of that on all. A charge that is only such a carrier isn't counted, and a method that doesn't hold a charge has no value for its levels. A defect that is positive at mid-gap acts as a donor, and one that is negative as an acceptor, while a neutral one may still be a deep trap. There two charges are given where a level lies within 0.1 eV, and a neutral defect's spread carrier counts as given up. The screening length is 2π times the in-plane polarisability. One-electron levels are Kohn–Sham eigenvalues above that method's valence band, aligned by the far atoms with no charge correction. They're among the ten bands on either side of the last filled one, less those that spread over the cell. Without spin or spin–orbit coupling each holds two electrons. HSE06's solid reservoirs have r²SCAN+rVV10's cells, which are scaled to its own minimum unless they hold layers, chains or molecules. In a limit that is rich in one of the host's elements, the monolayer sets the other's, and no further compound is considered. A method in which the monolayer is unstable against its elements has no such limits. Heights count from the bent sheet, and nearest atoms are in Å from the defect's middle, with z along the normal. Moments are Hirshfeld's. A small v is a vacancy.", "notes": ["In HSE06 and r²SCAN+rVV10 neutral Zr_Mo–H_ad is metastable, since the same atoms are lower as another defect, which is described at the end. No barrier between them was calculated, and no other neutral value is of that form.", "Zr_Mo–H_ad(+1) has another spin within 0.05 eV in HSE06, so its spin is undecided.", "In HSE06 the level to the charge +2 lies well inside the valence band, and isn't listed.", "In r²SCAN+rVV10 the level to the charge -2 lies well inside the conduction band, and isn't listed."], "host_values": {"lattice_constants_Å": {"HSE06": [3.15], "r²SCAN+rVV10": [3.172], "rev-vdW-DF2": [3.17]}, "bonds_in_HSE06_Å": {"Mo–S": [2.39]}, "band_gap_eV": {"HSE06": 2.22, "screened hybrid": 2.75, "r²SCAN+rVV10": 1.77, "rev-vdW-DF2": 1.73, "r²SCAN+rVV10 with spin–orbit coupling": 1.73, "G₀W₀ from r²SCAN, on HSE06's structure": 2.49}, "valence_band_from_the_vacuum_eV": {"HSE06": -6.38, "screened hybrid": -6.66, "r²SCAN+rVV10": -6.16, "rev-vdW-DF2": -6.16, "r²SCAN+rVV10 with spin–orbit coupling": -6.12}, "static_screening_length_in_r²SCAN+rVV10_Å": 42.2, "formation_energy_eV_per_formula_unit": {"HSE06": -2.92, "r²SCAN+rVV10": -2.78, "rev-vdW-DF2": -2.68}}, "formation_energy_when_neutral_eV": {"caution": "Some of these results are doubtful; see the notes after them.", "from hcp Zr, H₂ gas and bcc Mo": {"HSE06": -0.12, "r²SCAN+rVV10": -0.27, "rev-vdW-DF2": 0.0}, "on the two limits": "They are lower bounds, since a guest's own compounds with the host's elements may form first, which can raise them by several eV.", "Mo-rich, with Zr from hcp Zr and H from H₂ gas": {"HSE06": -0.12, "r²SCAN+rVV10": -0.27, "rev-vdW-DF2": 0.0}, "S-rich, with Zr from hcp Zr and H from H₂ gas": {"HSE06": -3.05, "r²SCAN+rVV10": -3.05, "rev-vdW-DF2": -2.67}, "notes_on_the_results": {"caution": ["At the charge 0 the same atoms were 0.1 eV lower as another defect, in HSE06, which isn't counted."]}}, "energy_to_part_it_into_its_two_neutral_defects_eV": {"HSE06": 1.57, "r²SCAN+rVV10": 1.44, "rev-vdW-DF2": 1.43}, "charge_with_the_Fermi_level_at_mid_gap": {"HSE06": "-1", "screened hybrid": "-1", "r²SCAN+rVV10": "-1", "rev-vdW-DF2": "-1"}, "charges_stable_within_the_gap": {"HSE06": [0, -1], "screened hybrid": [1, 0, -1]}, "charge_transition_levels": [{"transition": "(+1/0)", "caution": "Some of these results are doubtful; see the notes after them.", "from_the_vacuum_eV": {"HSE06": -6.43, "screened hybrid": -6.42, "r²SCAN+rVV10": -6.37, "rev-vdW-DF2": -6.39, "r²SCAN+rVV10 with spin–orbit coupling": -6.35}, "above_the_valence_band_eV": {"HSE06": -0.06, "screened hybrid": 0.24, "r²SCAN+rVV10": -0.21, "rev-vdW-DF2": -0.23, "r²SCAN+rVV10 with spin–orbit coupling": -0.23}, "below_the_conduction_band_eV": {"HSE06": 2.28, "screened hybrid": 2.52, "r²SCAN+rVV10": 1.98, "rev-vdW-DF2": 1.95, "r²SCAN+rVV10 with spin–orbit coupling": 1.96}, "notes_on_the_results": {"caution": ["At the charge +1 the same atoms were 0.2 eV lower as another defect, in r²SCAN+rVV10's rough search, which isn't counted. At the charge 0 the same atoms were 0.1 eV lower as another defect, in HSE06, which isn't counted."]}}, {"transition": "(0/-1)", "caution": "Some of these results are doubtful; see the notes after them.", "from_the_vacuum_eV": {"HSE06": -5.51, "screened hybrid": -5.49, "r²SCAN+rVV10": -5.46, "rev-vdW-DF2": -5.52, "r²SCAN+rVV10 with spin–orbit coupling": -5.45}, "above_the_valence_band_eV": {"HSE06": 0.87, "screened hybrid": 1.16, "r²SCAN+rVV10": 0.7, "rev-vdW-DF2": 0.64, "r²SCAN+rVV10 with spin–orbit coupling": 0.67}, "below_the_conduction_band_eV": {"HSE06": 1.35, "screened hybrid": 1.59, "r²SCAN+rVV10": 1.07, "rev-vdW-DF2": 1.09, "r²SCAN+rVV10 with spin–orbit coupling": 1.06}, "notes_on_the_results": {"caution": ["At the charge 0 the same atoms were 0.1 eV lower as another defect, in HSE06, which isn't counted. At the charge -1 the same atoms were 0.2 eV lower as another defect, in r²SCAN+rVV10's rough search, which isn't counted."]}}], "agreement_of_the_methods": "HSE06, r²SCAN+rVV10 and rev-vdW-DF2 disagree on the sign of the formation energy from the elements, and span 0.27 eV, or 100% of the largest. HSE06, screened hybrid, r²SCAN+rVV10 and rev-vdW-DF2 agree on its charge at mid-gap. From the vacuum, the 4 functionals' (+1/0) levels span 0.06 eV, or 3% of HSE06's gap. From the vacuum, the 4 functionals' (0/-1) levels span 0.06 eV, or 3% of HSE06's gap.", "states": [{"charge": 1, "method": "HSE06", "net_spin_μB": 2, "structure": "One Zr lies 0.06 Å sideways from a site of Mo, with 6 S at 2.49 (×2), 2.50 (×2) and 2.52 (×2) Å and 6 Mo at 3.19 (×2), 3.22, 3.28 (×2) and 3.34 Å. One H lies 1.28 Å beyond the sheet's outer plane of atoms, with 1 S at 1.35 Å. The Zr and the H are 3.66 Å apart.", "largest_moments_μB": ["Mo 0.33", "Mo 0.32", "Mo 0.31", "Mo 0.29", "Zr 0.21", "S 0.06"], "Bader_charges_e": ["Zr +1.92", "H +0.10"], "one_electron_levels_in_the_gap_eV": {"HSE06": ["1.93: up, empty, 73% on Mo, 26% on S", "0.52: down, empty, 63% on Mo, 30% on S, 8% on Zr", "0.71: down, empty, 50% on Mo, 37% on S, 12% on Zr"], "r²SCAN+rVV10 with spin–orbit coupling": ["0.14: empty", "0.29: empty", "1.57: empty"]}, "charge_correction_eV": 0.8, "nearest_atoms": ["Zr 1.00 0.55 -0.02", "H -1.00 -0.55 2.84", "S -0.74 -0.43 1.52", "S -0.75 -0.42 -1.51", "S 2.65 -0.43 -1.59", "S 2.65 -0.42 1.58", "S 0.95 2.51 1.56", "S 0.95 2.51 -1.58", "S -3.86 -0.38 1.58", "S -2.24 -3.15 1.57", "Mo 2.54 -2.23 0.01", "Mo 4.19 0.50 0.00", "Mo 2.54 3.38 -0.01", "Mo -0.66 -2.28 0.03", "Mo -0.65 3.38 -0.01", "Mo -2.34 0.53 0.02", "S -2.21 2.39 1.54", "S 0.96 -3.13 1.56"], "next_states_found": [{"higher_by_eV": {"HSE06": 0.0}, "net_spin_μB": 0, "structure": "One Zr lies 0.06 Å sideways from a site of Mo, with 6 S at 2.47, 2.49 (×2), 2.51 (×2) and 2.53 Å and 6 Mo at 3.19 (×2), 3.23, 3.28 (×2) and 3.34 Å. One H lies 1.28 Å beyond the sheet's outer plane of atoms, with 1 S at 1.35 Å. The Zr and the H are 3.66 Å apart. Its moments are opposed (a broken-symmetry state), so this isn't a true gap between multiplets."}, {"higher_by_eV": {"HSE06": 0.18}, "net_spin_μB": 2, "structure": "One Zr lies on a site of Mo, with 1 H at 2.19 Å, 6 S at 2.46, 2.48, 2.51 (×2), 2.54 and 2.72 Å and 6 Mo at 3.18 (×2), 3.25 (×2) and 3.27 (×2) Å. One H lies 2.03 Å along the normal and 0.75 Å sideways from a site of Mo, with 1 S at 1.39 Å and 1 Zr at 2.19 Å. The Zr and the H are 2.20 Å apart."}]}, {"charge": 0, "method": "HSE06", "net_spin_μB": 1, "structure": "One Zr lies on a site of Mo, with 6 S at 2.48 and 2.51 (×5) Å and 6 Mo at 3.21 (×2), 3.23 (×2) and 3.26 (×2) Å. One H lies 1.27 Å beyond the sheet's outer plane of atoms, leaning from its nearest atom, with 1 S at 1.35 Å. The Zr and the H are 3.70 Å apart.", "largest_moments_μB": ["Mo 0.32", "Mo 0.32", "Zr 0.12"], "Bader_charges_e": ["Zr +1.90", "H +0.08"], "one_electron_levels_in_the_gap_eV": {"HSE06": ["0.06: up, filled, 55% on Mo, 36% on S, 8% on Zr", "0.09: down, filled, 63% on Mo, 31% on S, 5% on Zr", "0.79: down, empty, 53% on Mo, 35% on S, 11% on Zr"], "r²SCAN+rVV10 with spin–orbit coupling": ["0.07: filled", "0.10: filled", "0.34: empty"]}, "nearest_atoms": ["Zr 1.02 0.59 -0.02", "H -1.02 -0.59 2.83", "S -0.68 -0.39 1.54", "S -0.68 -0.39 -1.54", "S 2.70 -0.39 -1.59", "S 1.01 2.54 -1.59", "S 1.01 2.53 1.57", "S 2.70 -0.39 1.57", "S -2.19 -3.11 1.57", "S -3.79 -0.34 1.57", "Mo -0.60 3.36 0.00", "Mo 2.61 -2.20 0.00", "Mo 4.24 0.53 -0.01", "Mo 2.58 3.41 -0.01", "Mo -2.24 0.59 0.02", "Mo -0.61 -2.23 0.02", "S 1.02 -3.09 1.55", "S -2.17 2.43 1.55"], "next_states_found": [{"higher_by_eV": {"HSE06": 0.09}, "net_spin_μB": 1, "structure": "One Zr lies on a site of Mo, with 1 H at 2.16 Å, 6 S at 2.45, 2.50 (×2), 2.53 (×2) and 2.69 Å and 6 Mo at 3.17 (×2), 3.21 (×2) and 3.27 (×2) Å. One H lies 2.02 Å along the normal and 0.71 Å sideways from a site of Mo, with 1 S at 1.40 Å and 1 Zr at 2.16 Å. The Zr and the H are 2.16 Å apart."}]}, {"charge": -1, "method": "HSE06", "net_spin_μB": 0, "structure": "One Zr lies 0.06 Å sideways from a site of Mo, with 6 S at 2.50 (×5) and 2.51 Å and 6 Mo at 3.16 (×2), 3.21 (×2) and 3.29 (×2) Å. One H lies 1.25 Å beyond the sheet's outer plane of atoms, leaning from its nearest atom, with 1 S at 1.35 Å. The Zr and the H are 3.71 Å apart.", "Bader_charges_e": ["Zr +1.87", "H +0.06"], "one_electron_levels_in_the_gap_eV": {"HSE06": ["0.16: filled, 66% on Mo, 29% on S, 5% on Zr", "0.21: filled, 65% on Mo, 30% on S, 5% on Zr", "0.28: filled, 50% on Mo, 39% on S, 11% on Zr"], "r²SCAN+rVV10 with spin–orbit coupling": ["0.08 (×2): filled", "0.20 (×2): filled", "0.29 (×2): filled"]}, "charge_correction_eV": 0.71, "nearest_atoms": ["Zr 1.05 0.61 0.00", "H -1.05 -0.61 2.80", "S -0.67 -0.39 1.53", "S -0.67 -0.39 -1.54", "S 0.99 2.52 -1.59", "S 2.67 -0.39 -1.59", "S 1.00 2.52 1.60", "S 2.69 -0.39 1.60", "S -2.20 -3.10 1.56", "S -3.79 -0.35 1.56", "Mo 2.59 3.36 0.00", "Mo 4.20 0.56 0.00", "Mo 2.60 -2.20 0.01", "Mo -0.60 3.36 0.01", "Mo -2.24 0.58 0.02", "Mo -0.62 -2.23 0.02", "S 1.01 -3.08 1.55", "S -2.17 2.42 1.55"], "next_states_found": [{"higher_by_eV": {"HSE06": 0.06}, "net_spin_μB": 0, "structure": "One Zr lies on a site of Mo, with 1 H at 2.10 Å, 6 S at 2.49 (×3), 2.52 (×2) and 2.69 Å and 6 Mo at 3.19 (×2) and 3.21 (×4) Å. One H lies 1.96 Å along the normal and 0.66 Å sideways from a site of Mo, with 1 S at 1.41 Å and 1 Zr at 2.10 Å. The Zr and the H are 2.11 Å apart."}]}], "lowest_neutral_shapes_of_the_search": [{"method": "r²SCAN+rVV10, roughly, in the small cell", "above_the_lowest_eV": 0.0, "net_spin_μB": 1, "structure": "One Zr lies 0.08 Å sideways from a site of Mo, with 6 S at 2.49 (×2), 2.50 (×2) and 2.53 (×2) Å and 6 Mo at 3.14, 3.17, 3.20, 3.26, 3.32 and 3.35 Å. One H lies 1.27 Å beyond the sheet's outer plane of atoms, leaning from its nearest atom, with 1 S at 1.35 Å. The Zr and the H are 3.69 Å apart."}, {"method": "r²SCAN+rVV10, roughly, in the small cell", "above_the_lowest_eV": 0.07, "net_spin_μB": 1, "structure": "One Zr lies on a site of Mo, with 1 H at 2.16 Å, 6 S at 2.46, 2.50, 2.52 (×2), 2.55 and 2.69 Å and 6 Mo at 3.18 (×2), 3.22 (×2) and 3.27 (×2) Å. One H lies 2.01 Å along the normal and 0.71 Å sideways from a site of Mo, with 1 S at 1.40 Å and 1 Zr at 2.16 Å. The Zr and the H are 2.16 Å apart."}, {"method": "r²SCAN+rVV10, roughly, in the small cell", "above_the_lowest_eV": 0.57, "net_spin_μB": 1, "structure": "One Zr lies on a site of Mo, with 6 S at 2.50 (×2) and 2.52 (×4) Å and 6 Mo at 3.21 (×3), 3.22 and 3.26 (×2) Å. One H lies 0.30 Å beyond the sheet's outer plane of atoms, with 1 S at 1.45 Å and 1 Mo at 1.93 Å. The Zr and the H are 3.67 Å apart."}], "the_same_neutral_atoms_as_another_defect": {"lower_by_eV": {"HSE06": 0.13, "r²SCAN+rVV10": 0.23}, "method": "HSE06", "net_spin_μB": 1, "structure": "One Zr lies on a site of Mo, with 1 H at 1.97 Å, 6 S at 2.51 (×4) and 2.54 (×2) Å and 6 Mo at 3.18 (×2), 3.22, 3.25 (×2) and 3.27 Å. One H lies in the sheet's middle plane, in a hollow, with 2 Mo at 1.81 Å and 1 Zr at 1.97 Å. The Zr and the H are 1.97 Å apart."}, "run_times": ["r²SCAN+rVV10 single point in our DFT code (48 atoms): 16 s on 4 vCPUs (AMD EPYC).", "r²SCAN+rVV10 rough relaxations of the search, up to eight in turn, in our DFT code, 17 runs (49 atoms): 84 to 2,102 s each on 4 vCPUs (AMD EPYC, Intel Xeon).", "relaxations with a learned potential, and not DFT (49 atoms): 15 s on one shared H100.", "relaxations with the learned potential PET-MAD, and not DFT (49 atoms): 89 s on 16 vCPUs (Intel Xeon).", "r²SCAN+rVV10 single point in our DFT code, 6 runs (108 to 109 atoms): 28 to 166 s each on 16 vCPUs (AMD EPYC, AMD EPYC 9755, Intel Xeon).", "r²SCAN+rVV10 relaxation in our DFT code, 14 runs (109 atoms): 47 to 525 s each on 16 vCPUs (AMD EPYC, Intel Xeon).", "HSE06 single point in our DFT code (108 atoms): 13 s on one H200.", "HSE06 relaxation in our DFT code, 9 runs (109 atoms): 11 to 20 s each on one H200.", "HSE06 relaxation in our DFT code (109 atoms): 35 s on one H100.", "r²SCAN+rVV10 search for a lower electronic state in our DFT code, 6 runs (109 atoms): 186 to 956 s each on 16 vCPUs (AMD EPYC, Intel Xeon, Intel Xeon 6975P-C).", "HSE06 search for a lower electronic state in our DFT code (109 atoms): 37 s on one H200.", "HSE06 search for a lower electronic state in our DFT code, 3 runs (109 atoms): 40 to 66 s each on one H100.", "screened hybrid single point in our DFT code (108 atoms): 24 s on one H200.", "screened hybrid single point with a search for a lower electronic state in our DFT code, 3 runs (109 atoms): 94 to 107 s each on one H100.", "rev-vdW-DF2 single point in our DFT code (108 atoms): 30 s on 16 vCPUs (AMD EPYC).", "rev-vdW-DF2 relaxation with a search for a lower electronic state in our DFT code, 4 runs (109 atoms): 140 to 431 s each on 16 vCPUs (AMD EPYC, AMD EPYC 9755, Intel Xeon).", "r²SCAN+rVV10 spin–orbit single point in our DFT code (108 atoms): 11 s on one H200.", "r²SCAN+rVV10 spin–orbit single point with a search for a lower electronic state in our DFT code, 4 runs (109 atoms): 17 to 94 s each on one H100.", "HSE06 search for a lower electronic state in our DFT code, 3 runs (109 atoms): 1,663 to 2,847 s each on 16 vCPUs (AMD EPYC, Intel Xeon).", "screened hybrid single point with a search for a lower electronic state in our DFT code, in which at least one calculation stopped for want of memory, 2 runs (109 atoms): 4,387 to 7,341 s each on 16 vCPUs (AMD EPYC 9755, Intel Xeon).", "screened hybrid single point with a search for a lower electronic state in our DFT code (109 atoms): 3,375 s on 16 vCPUs (Intel Xeon)."]}